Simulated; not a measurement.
{"formula": "Pt3Bi2S2", "space_group": "I2_13", "property": "shifts of the vibrations at Γ with pressure", "method": {"name": "harmonic modes at Γ, from force constants by perturbation theory in r²SCAN, in cells with 2% less and more volume, with the shape and atoms relaxed", "program": "The DFT code, with our own scripts for the modes and their slopes", "known_error": "In our only test on a metal, Sb, the slope was nearly twice the measured one, while in 14 insulators without moments, half of 62 measured slopes, all under 10 cm⁻¹ per GPa, were met within 0.4."}, "notes": ["A Grüneisen parameter is −d ln ν/d ln V, and a slope is that times the frequency over the bulk modulus, both at zero pressure and 0 K.", "Under 50 cm⁻¹ neither a Grüneisen parameter nor a slope counts as a value, since a small error in the forces can change them much.", "In our tests, two codes' Grüneisen parameters differed by up to 0.15 for lines above 170 cm⁻¹, and mostly by up to 0.4 for those from 90 to 150, and none under 90 was compared. For a line near 90 cm⁻¹ that pressure softens fast, they were −5.9 and −4.4.", "In our tests on 20 non-magnetic metals in r²SCAN, 1.5 times the k-points along each axis changed the highest line's Grüneisen parameter by 3% or less in 18, and by 10 and 14% in the other two.", "The k-points can move a metal's low modes far: in our tests a denser mesh raised one by half in one metal, and made a large imaginary one real in another.", "The vibrations are calculated without spin–orbit coupling, which can shift them with such heavy atoms."], "caution": "Some of these results are doubtful; see the notes after them.", "structure": {"cell": {"a": 8.495}, "sites": [["Pt", "12b", 0.2916, 0, 0.25], ["Bi", "8a", 0.0087, 0.0087, 0.0087], ["S", "8a", 0.273, 0.273, 0.273]], "relaxed_in": "r²SCAN", "starting_structure": "a measured one from the Crystallography Open Database"}, "values": {"highest_mode_slope_cm-1_per_GPa": 2.8, "highest_mode_gruneisen_parameter": 0.64, "least_gruneisen_parameter_of_modes_from_50_cm-1": 0.3, "modes": [{"frequency_cm-1": 25, "symmetry": "T", "allowed_in": "Raman and infrared", "gruneisen_parameter": null, "slope_cm-1_per_GPa": null, "kinetic_energy_and_motion": "Pt 71%, Bi 25%"}, {"frequency_cm-1": 40, "symmetry": "T", "allowed_in": "Raman and infrared", "gruneisen_parameter": null, "slope_cm-1_per_GPa": null, "kinetic_energy_and_motion": "Bi 74%, Pt 22%"}, {"frequency_cm-1": 50, "symmetry": "E", "allowed_in": "Raman", "gruneisen_parameter": null, "slope_cm-1_per_GPa": null, "kinetic_energy_and_motion": "Pt 66%, Bi 33%"}, {"frequency_cm-1": 56, "symmetry": "T", "allowed_in": "Raman and infrared", "gruneisen_parameter": 0.3, "slope_cm-1_per_GPa": 0.2, "kinetic_energy_and_motion": "Pt 68%, Bi 19%"}, {"frequency_cm-1": 58, "symmetry": "A", "allowed_in": "Raman", "gruneisen_parameter": 1.7, "slope_cm-1_per_GPa": 1.2, "kinetic_energy_and_motion": "Bi 99%"}, {"frequency_cm-1": 88, "symmetry": "T", "allowed_in": "Raman and infrared", "gruneisen_parameter": 0.5, "slope_cm-1_per_GPa": 0.5, "kinetic_energy_and_motion": "Pt 81%"}, {"frequency_cm-1": 98, "symmetry": "A", "allowed_in": "Raman", "gruneisen_parameter": 1.3, "slope_cm-1_per_GPa": 1.6, "kinetic_energy_and_motion": "Pt 99%"}, {"frequency_cm-1": 101, "symmetry": "T", "allowed_in": "Raman and infrared", "gruneisen_parameter": 1.1, "slope_cm-1_per_GPa": 1.4, "kinetic_energy_and_motion": "Pt 79%, Bi 19%"}, {"frequency_cm-1": 111, "symmetry": "T", "allowed_in": "Raman and infrared", "gruneisen_parameter": 2.9, "slope_cm-1_per_GPa": 4.0, "kinetic_energy_and_motion": "Bi 70%, Pt 30%"}, {"frequency_cm-1": 120, "symmetry": "E", "allowed_in": "Raman", "gruneisen_parameter": 2.4, "slope_cm-1_per_GPa": 3.5, "kinetic_energy_and_motion": "Bi 66%, Pt 34%"}, {"frequency_cm-1": 123, "symmetry": "T", "allowed_in": "Raman and infrared", "gruneisen_parameter": 2.1, "slope_cm-1_per_GPa": 3.2, "kinetic_energy_and_motion": "Pt 58%, Bi 42%"}, {"frequency_cm-1": 298, "symmetry": "T", "allowed_in": "Raman and infrared", "gruneisen_parameter": 0.59, "slope_cm-1_per_GPa": 2.2, "kinetic_energy_and_motion": "S 80%, Pt 20%; stretches Pt–S"}, {"frequency_cm-1": 316, "symmetry": "T", "allowed_in": "Raman and infrared", "gruneisen_parameter": 0.39, "slope_cm-1_per_GPa": 1.5, "kinetic_energy_and_motion": "S 84%, Pt 16%; stretches Pt–S"}, {"frequency_cm-1": 330, "symmetry": "E", "allowed_in": "Raman", "gruneisen_parameter": 0.39, "slope_cm-1_per_GPa": 1.6, "kinetic_energy_and_motion": "S 99%; stretches Pt–S"}, {"frequency_cm-1": 336, "symmetry": "T", "allowed_in": "Raman and infrared", "gruneisen_parameter": 0.4, "slope_cm-1_per_GPa": 1.7, "kinetic_energy_and_motion": "S 99%; stretches Pt–S"}, {"frequency_cm-1": 353, "symmetry": "A", "allowed_in": "Raman", "gruneisen_parameter": 0.64, "slope_cm-1_per_GPa": 2.8, "kinetic_energy_and_motion": "S 100%; stretches Pt–S"}], "bulk_modulus_GPa": 81}, "ground_state": {"method": "r²SCAN", "program": "dft", "energy_above_hull_meV_per_atom": 51, "magnetic_order": "none"}, "notes_on_the_results": {"notes": ["If it's really a metal, free electrons largely hide the infrared lines.", "Its harmonic spectrum, by frozen waves, leaves it unsettled whether any mode is imaginary. The lowest came out at 6i cm⁻¹ at H.", "The remaining notes are on the crystal's structure and ground state.", "Learned potentials relaxed some other structures of this formula and put them higher, and DFT didn't calculate them, so one may still be lower.", "Spin–orbit coupling takes the ground state's density of states at the Fermi level from 0.19 to 0.25 per eV per atom."]}, "run_times": {"this_property": ["r²SCAN relaxation in a fixed cell, 3 runs (14 atoms, 256 k-points, 5 steps): 20 to 31 s each on 16 vCPUs (AMD EPYC), summing to 74 s.", "r²SCAN DFPT Γ-point phonons with their ground state, 3 runs (14 atoms, 256 k-points): 18 to 20 min each on 16 vCPUs (AMD EPYC), summing to 55 min.", "Together these used 15 vCPU-hours."]}}